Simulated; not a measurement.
{"what": "The passage of one Mo atom through monolayer h-BN with a divacancy.", "series": ["Metals through monolayer h-BN with a divacancy (the metal changes)", "Mo through openings in monolayer h-BN (the opening changes)", "Mo through sheets with a divacancy (the sheet changes)"], "method": "Plane-wave PAW DFT in our DFT code, with a smooth cutoff about 510 eV, Gaussian smearing of 0.01 eV, a dipole correction and a search for lower electronic states at each minimum and top. Structures, and every value that names no other method, are from r²SCAN+rVV10 on Γ alone, at its own lattice constant. The values of HSE06+rVV10, rev-vdW-DF2, RPBE are single points at those structures, and not their own minima or saddles. HSE06's rVV10 has our DFT code's own fitted damping. RPBE has no dispersion. The periodic cell is neutral, with one guest, and the sheet free-standing, with no substrate, metal film or field. Energies are static, with no zero-point or thermal terms, and with collinear spin and no spin–orbit coupling.", "search": "The learned potential PET-MAD-S 1.6 proposed the structures: it dropped the atom on up to ten spots of each face (or of one, where they're alike) and put it at 16 random places in the sheet, all within 2.5 Å of the defect's middle, and relaxed 1 way through, of which 1 had its minima relaxed in DFT. The minima and tops given here were then relaxed in r²SCAN+rVV10, with every atom free and the cell fixed, the tops by a climbing elastic band. The atom was also dropped into the widest channel in r²SCAN+rVV10 itself. The path is the lowest over all those hops, which may be joined through copies by symmetry. Hops that looked far lower than the highest weren't climbed. No path was tried on which the atom stays behind in place of one of the sheet's, so a lower route may exist.", "lab_check": "The barriers are unchecked, as we found no measured one for a metal's passage through a known opening. Against related measurements, mostly on supported sheets or bulk crystals, r²SCAN+rVV10 missed two of our marks. Taking a top under the free atom's energy plus 0.3 eV as passable, it gave 4 of 5 reported outcomes (3 of them inferred with DFT's help), but not the only one that was blocked, Au at bilayer silica. For K on graphene it gave a binding 46% (0.46 eV) stronger, and a height just over 7% lower, than those on graphite, against marks of 25% and 7%. It met our marks on 6 bond lengths in graphene's holes (1.2% off on average; 4 are EXAFS fits of N-doped carbon powders) and on adatoms' sites and magnetism (5 of 6 right, but not Co's site).", "known_errors": "The search can miss a lower path or minimum. A second one, with other random starts and twice the effort, moved 5 of 58 random cases' barriers by over 0.1 eV: one down by 0.4 eV (53%), and four up by 8 to 14%. Another learned potential led DFT to a barrier over 0.1 eV lower in 2 of 27 (by 4 to 5%), and to such a deeper minimum in 1 of 28 (by 7% of its binding). Cells about twice as large moved 10 barriers by 0.05 eV on average (1.5% of their mean, but 45% of the smallest), and their binding energies by up to 7%, though the cases that depend most on the k-mesh weren't among them. In 4 cases VASP, on the same structures, differed by up to 0.02 eV in the barrier (at most 8%) and up to 0.13 eV in the binding energy (29% of that one).", "definitions": "A minimum counts if the guest has pulled none of the sheet's atoms from its place and lies within 3.3 Å of the defect's axis, or else only where no other was found. A landing is the lowest such one that an atom dropped from that side relaxed into, which can lie within the sheet, or at which the proposed paths stopped at over 0.5 Å from the middle on that side, if the way from there has the same top. A barrier is the path's top over that landing, so it leaves out the energy to get away again afterwards. The binding energy is the free atom's and the empty sheet's, less that of the deepest minimum that counts, which needn't lie on the path. A height is over the sheet's middle plane, as that lies about the atom. The solid metal is bcc Mo.", "empty_sheet": {"cell": "B35N35", "unstrained_lattice_constant_A": 2.499, "faces_are_alike": true, "widest_straight_channel_radius_to_the_nuclei_A": 1.9, "buckling_A": 0.02, "cell_moment_muB": {"r²SCAN+rVV10": 0.0, "HSE06+rVV10": 0.0, "rev-vdW-DF2": 0.0, "RPBE": 0.0}, "highest_filled_and_lowest_empty_level_from_the_upper_vacuum_eV": {"r²SCAN+rVV10": [-6.04, -4.43], "HSE06+rVV10": [-6.59, -4.02]}, "about": "This is the lowest form that was found from starts near the plain cut. One whose atoms have hopped to other sites could be lower.", "largest_move_as_the_opening_relaxed_A": 0.24}, "free_atom_moment_muB": {"r²SCAN+rVV10": 6.0, "HSE06+rVV10": 6.0, "rev-vdW-DF2": 6.0, "RPBE": 6.0}, "outcome": "In r²SCAN+rVV10 the cell's moment is 2 μB at the upper landing and 4 at the top, so the barrier assumes that the spin changes freely on the way. In r²SCAN+rVV10 the opening holds the atom 7.3 eV more tightly than the perfect sheet does, so getting away costs more than passing.", "energies": {"barrier_from_above_eV": {"r²SCAN+rVV10": 1.25, "HSE06+rVV10": 1.21, "rev-vdW-DF2": 1.43, "RPBE": 1.45}, "binding_energy_eV": {"r²SCAN+rVV10": 7.58, "HSE06+rVV10": 7.77, "rev-vdW-DF2": 8.0, "RPBE": 6.98}, "top_over_the_free_atom_eV": {"r²SCAN+rVV10": -6.34, "HSE06+rVV10": -6.56, "rev-vdW-DF2": -6.57, "RPBE": -5.53}, "deepest_minimum_over_the_solid_metal_eV": {"r²SCAN+rVV10": -1.59}, "top_over_the_solid_metal_eV": {"r²SCAN+rVV10": -0.34}, "deepest_minimum_over_an_adatom_on_the_perfect_sheet_eV": {"r²SCAN+rVV10": -7.33, "HSE06+rVV10": -7.54, "rev-vdW-DF2": -7.74, "RPBE": -7.11}, "top_over_an_adatom_on_the_perfect_sheet_eV": {"r²SCAN+rVV10": -6.09, "HSE06+rVV10": -6.33, "rev-vdW-DF2": -6.31, "RPBE": -5.66}}, "agreement": {"barrier_from_above": "The 4 functionals span 0.24 eV (19% of r²SCAN+rVV10's value), and agree on the sign.", "binding_energy": "The 4 functionals span 1.02 eV (13% of r²SCAN+rVV10's value), and agree on the sign.", "top_over_the_free_atom": "The 4 functionals span 1.04 eV (16% of r²SCAN+rVV10's value), and agree on the sign."}, "rates": {"about": "log₁₀ of the passages a second of an atom at the upper landing, by Arrhenius's law with an assumed, and not calculated, attempt frequency of 10¹³ per second. It leaves out getting away on the far side, and the atom's leaving by easier ways.", "at_100_C": {"r²SCAN+rVV10": -3.9, "HSE06+rVV10": -3.3, "rev-vdW-DF2": -6.3, "RPBE": -6.6, "spread_in_decades": 3.2}, "at_400_C": {"r²SCAN+rVV10": 3.6, "HSE06+rVV10": 3.9, "rev-vdW-DF2": 2.3, "RPBE": 2.1, "spread_in_decades": 1.8}}, "landing_from_above": {"height_A": 1.02, "nearest_neighbours_A": {"N": [2.0, 2.0], "B": [2.25, 2.26]}, "guest_hirshfeld_moment_muB": 1.85, "guest_bader_charge_e": 1.14, "largest_move_of_a_sheet_atom_A": 0.44, "cell_moment_muB": {"r²SCAN+rVV10": 2.0, "HSE06+rVV10": 2.0, "rev-vdW-DF2": 2.0, "RPBE": 2.0}, "highest_filled_and_lowest_empty_level_from_the_upper_vacuum_eV": {"r²SCAN+rVV10": [-4.42, -2.91], "HSE06+rVV10": [-5.04, -2.66]}}, "top_of_the_path": {"height_A": -0.11, "nearest_neighbours_A": {"N": [1.96, 1.98, 2.41], "B": [2.08, 2.34, 2.43]}, "guest_hirshfeld_moment_muB": 2.77, "guest_bader_charge_e": 1.15, "largest_move_of_a_sheet_atom_A": 1.01, "cell_moment_muB": {"r²SCAN+rVV10": 4.0, "HSE06+rVV10": 4.0, "rev-vdW-DF2": 4.0, "RPBE": 4.0}, "highest_filled_and_lowest_empty_level_from_the_upper_vacuum_eV": {"r²SCAN+rVV10": [-4.34, -3.03], "HSE06+rVV10": [-4.97, -2.84]}, "energy_of_bending_the_sheet_alone_eV": 1.38}, "path": {"about": "From above to below, in r²SCAN+rVV10. Energies count from the landing from above, and the images' include the smearing's entropy.", "steps": [{"minimum_eV": 0.0, "height_A": 1.02, "nearest_neighbours_A": {"N": [2.0, 2.0], "B": [2.25, 2.26]}}, {"hop": "climbed", "top_eV": 1.25, "images_height_A": [1.02, 0.8, -0.11, -0.97, -1.02], "images_eV": [0.0, 0.1, 1.25, 0.09, 0.0], "images_cell_moment_muB": [2.0, 2.0, 4.0, 2.0, 2.0]}, {"minimum_eV": 0.0, "height_A": -1.02, "nearest_neighbours_A": {"N": [2.0, 2.0], "B": [2.25, 2.26]}}], "crosses_this_far_from_the_axis_A": 0.3, "higher_paths_tops_eV": [1.27]}, "structures": {"about": "Cartesian positions in Å, from r²SCAN+rVV10, of the guest and of 24 of the sheet's atoms about its way.", "cell": [[14.996, 0.0, 0.0], [-7.498, 12.987, 0.0], [0.0, 0.0, 14.0]], "empty": ["B -1.95 2.53 0.00", "N -0.71 1.88 0.00", "N -1.90 3.98 0.00", "B 1.90 -3.95 0.00", "B 0.79 -1.63 0.00", "N 1.93 -2.51 0.00", "B 1.81 0.13 0.00", "N 3.14 -0.41 0.00", "B 0.60 2.41 0.00", "N 1.81 1.63 0.00", "B -0.63 4.66 0.00", "N 0.61 3.90 0.00", "B 3.19 -1.84 0.00", "B 4.37 0.33 0.00", "B 3.07 2.43 0.00", "N 4.35 1.77 0.00", "N -4.39 -0.34 0.00", "N -3.07 -2.48 0.00", "B -3.17 0.42 0.00", "N -1.98 -0.32 -0.01", "N -3.20 1.85 0.00", "B -0.57 -3.87 0.00", "B -1.79 -1.72 0.00", "N -0.51 -2.38 0.00"], "landing_from_above": ["Mo -0.16 0.10 1.23", "B -1.83 2.51 0.24", "N -0.54 1.88 0.39", "N -1.86 3.97 0.08", "B 1.85 -3.96 0.05", "B 0.55 -1.82 0.28", "N 1.83 -2.51 0.16", "B 1.85 0.43 0.28", "N 3.08 -0.33 0.16", "B 0.66 2.59 0.14", "N 1.91 1.86 0.10", "B -0.62 4.71 -0.03", "N 0.64 4.01 -0.06", "B 3.08 -1.78 0.15", "B 4.36 0.38 0.05", "B 3.15 2.56 -0.05", "N 4.39 1.81 -0.03", "N -4.36 -0.38 0.08", "N -3.15 -2.56 -0.05", "B -3.09 0.32 0.24", "N -1.90 -0.47 0.40", "N -3.08 1.78 0.24", "B -0.64 -4.01 -0.05", "B -1.91 -1.86 0.14", "N -0.65 -2.58 0.10"], "top_of_the_path": ["Mo -0.11 0.33 -0.35", "B -1.91 2.62 -0.55", "N -0.66 2.10 -0.99", "N -1.90 4.03 -0.24", "B 1.88 -3.98 0.21", "B 0.64 -1.84 0.10", "N 1.89 -2.53 0.19", "B 1.96 0.28 -0.15", "N 3.18 -0.39 0.02", "B 0.59 2.65 -0.57", "N 1.83 1.76 -0.37", "B -0.64 4.73 -0.16", "N 0.63 4.03 -0.24", "B 3.15 -1.83 0.15", "B 4.41 0.35 0.00", "B 3.10 2.50 -0.18", "N 4.36 1.79 -0.08", "N -4.37 -0.36 -0.09", "N -3.14 -2.56 0.08", "B -3.11 0.35 -0.23", "N -1.92 -0.44 -0.17", "N -3.11 1.81 -0.36", "B -0.62 -3.99 0.16", "B -1.90 -1.84 0.01", "N -0.62 -2.55 0.11"]}, "run_times": ["relaxation with r²SCAN+rVV10 in our DFT code (2 atoms): 4 s on 8 vCPUs (AMD EPYC).", "starting structures, relaxed by the learned potential PET-MAD-S 1.6 (70 atoms): 67 s on 4 vCPUs (AMD EPYC).", "r²SCAN+rVV10 relaxations in our DFT code, with searches for lower electronic states, 22 runs (70 to 71 atoms): 45 to 191 s each on 16 vCPUs (AMD EPYC).", "a search for resting places and paths, by the learned potential PET-MAD-S 1.6 (71 atoms): 211 s on 8 vCPUs (AMD EPYC).", "r²SCAN+rVV10 climbing elastic band in our DFT code, with a search for lower electronic states at its top, 3 runs (71 atoms): 482 to 781 s each on 16 vCPUs (AMD EPYC).", "single points in our DFT code, with searches for lower electronic states, by r²SCAN+rVV10, rev-vdW-DF2, RPBE, 4 runs (1 to 71 atoms): 44 to 174 s each on 16 vCPUs (AMD EPYC).", "HSE06+rVV10 single point in our DFT code, started from r²SCAN+rVV10's, with searches for lower electronic states, 4 runs (1 to 71 atoms): 12 to 25 s each on one H200.", "single points in our DFT code, with searches for lower electronic states, by r²SCAN+rVV10 (70 atoms): 80 s on 16 vCPUs (AMD EPYC).", "r²SCAN+rVV10 relaxation of the solid metal in our DFT code (1 atoms): 9 s on 8 vCPUs (AMD EPYC)."]}